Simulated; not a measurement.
{"formula": "NbIr3Al2", "space_group": "P4/mmm", "property": "optical response and colour of a metal", "method": {"name": "r²SCAN", "program": "dft", "known_error": "In our tests on 21 metals, its reflectance near 633 nm missed the measured one by 4 percentage points in the median, but by 19 to 28 in copper, TiN and AuAl₂, and in an earlier test by 38 in VN."}, "notes": ["The spectrum is that of independent particles, without local fields or spin–orbit coupling. The free electrons' damping isn't calculated, but taken as 0.1 eV. The transitions between bands are smeared by 0.1 eV, and their lifetimes, which would smooth peaks and dips, are left out.", "A reflectance is a flat surface's at normal incidence, and the colour is that of its mirror reflection in daylight. They and ε are means over polarisations. The film is free-standing and has that mean ε, and the sunlight is AM1.5G. The sphere is far smaller than the wavelength, and a value for a range is a mean over photon energy.", "The lowest plasmon is taken as the first energy at which ε₁ rises through zero with an ε₂ under 2, or under 5 if that zero is sharp."], "structure": {"cell": {"a": 2.915, "c": 10.039}, "sites": [["Nb", "1a", 0, 0, 0], ["Ir", "1d", 0.5, 0.5, 0.5], ["Ir", "2h", 0.5, 0.5, 0.1918], ["Al", "2g", 0, 0, 0.3441]], "relaxed_in": "r²SCAN", "starting_structure": "a calculated one from the Alexandria database"}, "values": {"unscreened_plasma_energy_of_free_electrons_eV": 6.2, "least_unscreened_plasma_energy_over_polarisations_eV": 6.11, "polarisation_of_plasmon_and_onset": "none, as they are those of the mean ε", "lowest_plasmon_eV": null, "interband_onset_eV": null, "reflectance_percent": {"450 nm": 48, "550 nm": 51, "633 nm": 48, "650 nm": 48}, "permittivity_at_633_nm": {"ε1": 9.6, "ε2": 20}, "interband_ε2": {"0.5 eV": 17, "0.75 eV": 9.8, "1 eV": 5.2, "1.25 eV": 4.7, "1.5 eV": 8.2, "2 eV": 20, "3 eV": 15, "5 eV": 11}, "colour_CIELAB": {"L*": 76, "a*": -4, "b*": 2, "C*": 4}, "sunlight_absorbed_by_an_opaque_piece_percent": 45, "daylight_through_a_10_nm_film_percent": 21, "width_of_hyperbolic_range_eV": 0.0, "absorption_of_a_small_sphere_in_water_um2_per_um3": {"400 to 700 nm": 11, "700 to 1350 nm": 8.4}, "mean_interband_ε2_from_800_to_2500_nm": 8.2}, "ground_state": {"method": "r²SCAN", "program": "dft", "energy_above_hull_meV_per_atom": 0, "magnetic_order": "none"}, "notes_on_the_results": {"notes": ["The free electrons' plasma energy is 6.20 eV (6.2 across c and 6.1 along c). The mean ε₁ first rises through zero at 1.31 eV, but with an ε₂ of 6.9 that is too damped to count as a plasmon. The mean ε has no plasmon up to 24 eV. By axis, the lowest plasmons are: none under 8 eV (a zero at 1.33 eV is too damped) across c and 7.70 eV (a zero at 1.28 eV is too damped) along c.", "Up to 8 eV, the mean ε₂ of the transitions between bands has a local peak of 22 at 2.4 eV. It is already over 1 at 0.3 eV, the lowest energy that is looked at, so no onset is given.", "At 633 nm, by axis, ε is 11 + 16i across c and 6.7 + 29i along c. Depending on the polarisation, it reflects 44% across c and 56% along c, a contrast of 12 points.", "Between 0.5 and 5 eV, a small sphere of it in water absorbs with its most prominent peak at 1.25 eV, where its cross-section for each volume is 20 μm² per μm³ and ε is −4.3 + 6.4i for the polarisation that absorbs most. By 5 eV that cross-section has risen further, to 46. The sphere's plasmon needs ε₁ near −3.5 and a small ε₂.", "From 2.38 eV to 2.97 eV, ε₁ is negative for one polarisation and positive for another, and that is the widest of several such stretches. But to count as hyperbolic it has to be larger in size than ε₂ in both, and no such range is 0.05 eV wide. Within that stretch it comes nearest at 2.64 eV, where ε is 4.5 + 17i across c and −4.1 + 17i along c."]}, "run_times": {"this_property": ["r²SCAN single point with independent-particle optics (6 atoms, 726 k-points, 47 empty bands): 9.2 min on 4 vCPUs (AMD EPYC)."]}}